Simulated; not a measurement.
{"formula": "BPO4", "space_group": "I-4", "property": "the electronic and static permittivities, Born charges and optical vibrations at Γ", "method": {"name": "the dielectric response, starting from the crystal as relaxed in B3LYP", "program": "our DFT code", "run_in": "B3LYP", "as_run": ["Our DFT code calculated the response to a field and the vibrations at Γ by perturbation theory in B3LYP, for the relaxed crystal."], "by_quantity": ["birefringence: B3LYP, of the electrons alone, at long wavelengths; in size", "refractive index: B3LYP, of the electrons alone, at long wavelengths"], "in_general": "Perturbation theory gives the electronic permittivity and, except in most magnets, the Born charges. Where it can't take the ground state's functional, another stands in. Harmonic vibrations give the ions' part. Against measurements, r²SCAN's electronic permittivity was typically 5% off (HSE06's 2%), at worst 31% high or 66% low, and the top frequency 3%. Across 120 crystals, r²SCAN's static permittivity was typically 4% off below 20, and 21% above. Our DFT code gives the electrons' response and force constants. A repeat uses VASP. Our own scripts take slopes where runs give only forces or Berry phases, impose symmetry and sum rules, find the modes, and apply Gonze and Lee's formulas."}, "notes": ["Our DFT code calculated the response to a field and the vibrations at Γ by perturbation theory in B3LYP, for the relaxed crystal."], "values": {"electronic_permittivity": 2.43, "static_permittivity": 4.7, "refractive_index": 1.558, "birefringence": 0.003, "lowest_optical_vibration_at_Γ_in_cm⁻¹": 221, "highest_vibration_at_Γ_without_the_longitudinal_shift_in_cm⁻¹": 1145, "highest_vibration_at_Γ_with_the_longitudinal_shift_in_cm⁻¹": 1277}, "structure": {"cell": {"a": 4.442, "c": 6.687}, "sites": [["B", "2a", 0, 0, 0], ["P", "2c", 0, 0.5, 0.25], ["O", "8g", 0.1253, 0.242, 0.1231]], "relaxed_in": "B3LYP", "starting_structure": "a measured one from the Crystallography Open Database"}, "notes_on_the_results": {"notes": ["Electronic permittivity ε∞, with the ions held: 2.42 in the plane of a and b and 2.43 along c, with a mean of 2.43. Well below the gap and above the vibrations, the mean gives a refractive index of 1.558, and the birefringence is 0.003, with the higher index for a field along c.", "Born charges in e, as means over directions: B +2.83, P +3.82, O −1.66 (principal values −2.92, −1.08 and −0.98).", "Static permittivity, with the ions free and the cell held: 4.55 in the plane of a and b and 4.95 along c, with a mean of 4.69. Of the 2.26 that the ions add to the mean, 0.48 comes from the vibration at 616 cm⁻¹ (kinetic energy 57% O, 30% P and 13% B), 0.44 from that at 913 cm⁻¹ (76% B and 15% O) and 0.43 from that at 1071 cm⁻¹ (69% O and 31% P). The lowest vibration that adds 0.1 or more is at 539 cm⁻¹ (70% O and 27% P), and adds 0.33. The polar vibrations' mean frequency, weighted by what each adds and taken over inverse squares, is 741 cm⁻¹. That leaves out those under 539 cm⁻¹, which together add only 0.07.", "Optical vibrations at Γ, without the longitudinal shift, in cm⁻¹: 221* (×2), 446, 457, 539*, 588*, 616* (×2), 901*, 913* (×2), 1052*, 1071* (×2), 1145. Those marked * are infrared-active. The lowest one's kinetic energy is 99% O, and the highest one's 100% O. With the field that a long polar wave brings, the highest frequency in any direction is 1277 cm⁻¹, and that vibration's kinetic energy is 57% O, 25% P and 18% B."]}, "run_times": {"this_calculation": ["Our DFT code, B3LYP DFPT Γ-point phonons with their ground state (6 atoms, 5×5×5 k-mesh): 2.3 min on 16 vCPUs (AMD EPYC).", "Our DFT code, B3LYP single point (6 atoms, 4×4×4 k-mesh): 6 s on 16 vCPUs (AMD EPYC).", "Our DFT code, B3LYP DFPT permittivity and Born charges with their ground state (6 atoms, 4×4×4 k-mesh): 34 s on 16 vCPUs (AMD EPYC).", "Together these used 48 vCPU-minutes."]}}